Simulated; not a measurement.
{"formula": "NaSn2IBr4", "space_group": "C2/m", "property": "relaxed structure and formation energy", "method": {"name": "r²SCAN+rVV10", "program": "our DFT code"}, "notes": ["The values with spin–orbit coupling rest on a further run, with no atom moved. All the others leave it out. In our tests on six compounds, our DFT code and VASP differed by 0.01 eV per atom on average in the coupling's effect on the formation energy.", "The hull is built from a list of measured and predicted phases of these elements, in the same method. Most of those were relaxed by a learned potential and then loosely by DFT, which in a few left the potential's cell as it was.", "A label such as Br1 counts that element's sites, in the structure's order.", "The formation energy is relative to bcc Na, grey Sn, solid I₂ and solid Br₂.", "Our list of phases has no other structure of this formula, so none was compared.", "The gap of a halide in r²SCAN+rVV10 is typically 25 to 35% too narrow, by our tests.", "With spin–orbit coupling a gap in r²SCAN+rVV10 is usually too narrow, so it needn't be nearer the real one than the gap without."], "values": {"formation_energy_eV_per_atom": -0.99, "energy_above_hull_meV_per_atom": 30, "cohesive_energy_eV_per_atom": 2.92, "band_gap_eV": 2.49, "gap_is_direct": true, "least_direct_gap_eV": 2.49, "density_g_per_cm3": 4.84, "volume_Å3_per_atom": 30.29, "magnetic_order": "none", "formation_energy_with_spin_orbit_eV_per_atom": -0.979, "band_gap_with_spin_orbit_eV": 2.33, "least_direct_gap_with_spin_orbit_eV": 2.33, "dimensions_of_bonding": 3, "is_polar": false, "nearest_neighbours_Å": {"Na–Br": 2.91, "Sn–Br": 2.91, "Sn–I": 3.35}, "neighbours": {"Na": "6 Br (4 at 2.91 and 2 at 2.92 Å) [NaBr₆ octahedron, angles 82 to 98°]", "Sn": "5 Br (2 at 2.91, 1 at 3.00 and 2 at 3.25 Å) and 2 I at 3.35 Å [1 more Br at 3.77 Å]", "I": "4 Sn at 3.35 Å", "Br1": "2 Sn at 2.91 Å and 1 Na at 2.92 Å", "Br2": "2 Na at 2.91 Å and 3 Sn (1 at 3.00 and 2 at 3.25 Å)"}, "lowest_mixture_of_other_formulas": [{"formula": "SnBr2", "space_group": "Pnma", "share_of_atoms": 0.375, "formation_energy_eV_per_atom": -0.832, "structure_is_from": "the Materials Project"}, {"formula": "SnIBr", "space_group": "Pnma", "share_of_atoms": 0.375, "formation_energy_eV_per_atom": -0.689, "structure_is_from": "the Materials Project"}, {"formula": "NaBr", "space_group": "Fm-3m", "share_of_atoms": 0.25, "formation_energy_eV_per_atom": -1.8, "structure_is_from": "the Materials Project"}], "energy_above_that_mixture_meV_per_atom": 30}, "structure": {"cell": {"a": 13.633, "b": 4.193, "c": 9.287, "beta": 114.07}, "sites": [["Na", "2a", 0, 0, 0], ["Sn", "4i", 0.1911, 0, 0.7293], ["I", "2d", 0, 0.5, 0.5], ["Br", "4i", 0.1753, 0, 0.3144], ["Br", "4i", 0.3701, 0, 0.0533]], "relaxed_in": "r²SCAN+rVV10", "before_relaxation": {"source": "a calculated one from the Alexandria database", "space_group": "C2/m", "cell": {"a": 14.415, "b": 4.181, "c": 10.278, "beta": 118.97}, "sites": [["Na", "2a", 0, 0, 0], ["Sn", "4i", 0.1843, 0, 0.7479], ["I", "2d", 0, 0.5, 0.5], ["Br", "4i", 0.1903, 0, 0.2945], ["Br", "4i", 0.3751, 0, 0.0609]]}}, "notes_on_the_results": {"notes": ["DFT reaches this structure both by itself and after a learned potential has taken the relaxation's first steps. No distortion of lower symmetry was looked for, except any that an order of spins or orbitals brings, so the crystal may be unstable against one.", "Through its 6 Br, Na shares edges with 2 Na and 6 Sn, and corners with 4 Sn. Through its 2 I and 5 Br, Sn shares faces with 2 Sn, edges with 3 Na and 3 Sn, and corners with 2 Na and 2 Sn.", "No moments survive from a start with parallel spins.", "The band gap is direct, at the zone-boundary point k = (0, 0, 0.5). Here k is in the reciprocal axes of the conventional cell."], "on_the_method": {"known_error": "On compounds with a large volume per atom in our tests, it missed measured formation enthalpies by 0.06 eV per atom and volumes by 1.7% on average. Its competing phases and elements may have used any of our builds. Put on one zero, their energies agreed within 0.13 meV per atom in nine of ten, but about one magnetic run in fifty ended in another state."}}, "run_times": {"relaxation_and_ground_state": ["The learned potential PET-MAD, first guess at the structure, which DFT may not use (8 atoms): 12 s on 4 vCPUs (Intel Xeon).", "Our DFT code, r²SCAN+rVV10 single point, 3 runs (8 atoms): from 7 s (30 k-points) to 16 s (36 k-points, spin-polarised) on 4 vCPUs (Intel Xeon), summing to 39 s.", "Our DFT code, r²SCAN+rVV10 relaxation, 3 runs (8 atoms): from 14 s (30 k-points, 5 steps) to 22 s (24 k-points, 6 steps) on 4 vCPUs (Intel Xeon), summing to 55 s.", "Our DFT code, r²SCAN+rVV10 relaxation (8 atoms, 189 k-points, 6 steps): 14 s on 16 vCPUs (Intel Xeon).", "Our DFT code, r²SCAN+rVV10 single point with band energies (8 atoms, 48 k-points, bands at 90 k-points): 7 s on 16 vCPUs (Intel Xeon).", "Our DFT code, r²SCAN+rVV10 single point with band energies (8 atoms, 48 k-points, bands at 22 k-points): 11 s on 4 vCPUs (Intel Xeon).", "Our DFT code, r²SCAN+rVV10+SOC single point with band energies, 2 runs (8 atoms, 30 k-points): 8 s (bands at 8 k-points) and 8 s (with a search for the band edges over many further k-points) on 16 vCPUs.", "Together these used 18 vCPU-minutes."]}}